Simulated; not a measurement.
{"formula": "CaAc2VO6", "space_group": "P2_1/c", "property": "effective masses", "method": {"name": "r²SCAN+U without spin–orbit coupling or phonons, as the bare bands' conductivity masses, averaged over each edge's carriers at 300 K", "program": "The DFT code and BoltzTraP2 26.3.1"}, "notes": ["A carrier's mass is the harmonic mean over directions.", "The distance to the next band is the least at one k-point, among the states within 0.1 eV of the edge.", "The masses are averaged over magnetic domains.", "The moments are held in their order, which a real crystal may have lost at 300 K. Another order, even of nearly the same energy, can halve or double a heavy mass.", "These masses can depend strongly on the U, and with the same U two codes differed by a quarter in one of our tests. Real carriers in such a crystal may hop as small polarons, which are left out.", "The remaining notes are on the crystal's structure and ground state.", "r²SCAN+U can choose the wrong magnetic order, or give one to a crystal that really has none.", "A U can give moments to a compound with one d electron that really has none, as it does the metal SrVO₃, and VO₂, whose ions really pair."], "caution": "Some of these results are doubtful; see the notes after them.", "values": {"electron_mass_mₑ": 3.1, "electron_masses_by_direction_mₑ": {"at 2° from the normal to the ab plane": 2.1, "along b": 4.2, "at 2° from a": 4.3}, "electron_density_of_states_mass_mₑ": 4.2, "effective_density_of_conduction_states_at_300_K_per_cm3": 2.1e+20, "distance_to_the_next_conduction_band_of_its_spin_eV": 0.01, "hole_mass_mₑ": 10, "hole_masses_by_direction_mₑ": {"along c": 5.9, "along b": 10, "normal to the bc plane": 45}, "hole_density_of_states_mass_mₑ": 9.4, "effective_density_of_valence_states_at_300_K_per_cm3": 7.2e+20, "distance_to_the_next_valence_band_of_its_spin_eV": 0.0}, "structure": {"cell": {"a": 5.838, "b": 5.909, "c": 9.945, "beta": 125.54}, "sites": [["Ca", "2a", 0, 0, 0], ["Ac", "4e", 0.2623, 0.0382, 0.7503], ["V", "2d", 0.5, 0, 0.5], ["O", "4e", 0.1928, 0.021, 0.2759], ["O", "4e", 0.2765, 0.6985, 0.0441], ["O", "4e", 0.3543, 0.2299, 0.0498]], "relaxed_in": "r²SCAN+U (U = 1 eV on V)", "starting_structure": "a calculated one from the Alexandria database"}, "ground_state": {"method": "r²SCAN+U", "program": "dft", "energy_above_hull_meV_per_atom": 3, "magnetic_order": "antiferromagnetic"}, "notes_on_the_results": {"notes": ["The gap of these bands, 1.24 eV, is well under HSE06's, 2.82, but HSE06 can overstate the gaps of such compounds, so either may be the nearer.", "The magnetic cell is twice as large as the crystal's primitive cell. That folds the bands, so the next band can be the same one, brought from another wavevector."], "on_the_method": {"known_error": "We have no test on magnets or on bands as narrow as its electrons' and holes', whose masses depend strongly on the functional and the U, and whose real carriers often hop as small polarons."}}, "run_times": {"this_property": ["r²SCAN+U single point with band energies, 5 runs (40 atoms, 75 k-points, spin-polarised): from 3.4 min (bands at 50 k-points) to 14 min (bands at 320 k-points) on 16 vCPUs, summing to 42 min.", "BoltzTraP2, band interpolation and Boltzmann transport (40 atoms, 12 bands, 572 irreducible k-points): 5 s on 4 vCPUs (Intel Xeon).", "Together these used 11 vCPU-hours."]}}